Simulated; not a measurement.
{"conductor": "Rh (fcc)", "space_group": "Fm-3m (225)", "shape": "a free-standing (110) film", "atoms_in_the_bare_cut's_repeat": "Rh9", "cover_on_the_upper_face": "H", "nominal_thickness_nm_at_r²SCAN's_lattice": 1.21, "series": ["The (110) films of Rh (fcc), with H on the upper face", "Covers on the 1.21 nm (110) film of Rh (fcc)"], "about": "The ballistic conductance counts the channels that are open along the current, with the atoms at rest. It's the most that this perfect periodic structure could pass, with ideal contacts, and isn't a resistivity: a real line conducts far less once it's longer than a mean free path, and roughness can scatter its surface's states most.", "method": "Plane-wave PAW DFT in VASP, in r²SCAN, PBEsol and RPBE, at 450 eV, with the datasets H and Rh_pv, about 13 Å of vacuum and no dipole correction. The structure is r²SCAN's, and in PBEsol and RPBE it's scaled evenly to that method's own bulk volume, without being relaxed again. The self-consistent run, which gives the work function, has a Gaussian smearing of 0.06 eV, and k-points that span 60 Å or more. In its fixed potential we took the bands and their slopes at 204 k-points in r²SCAN. Our own script then continued each level linearly across its cell of that mesh, found the chemical potential at 300 K, and averaged the number of open channels over the electrons' energies. The bulk's values are calculated likewise, along the same direction. The nominal thickness is that of a layer that holds the conductor's atoms at the bulk's mean volume for an atom. The adsorption energy is over the bare film and half of a molecule of H2, at 0 K and with no zero-point energy, so a negative one binds. 1 fΩ m² is 10⁻¹⁵ Ω m², and one quantum is 77.5 µS.", "structure_found_by": "It's a flat cut through the crystal. It keeps r²SCAN's bulk lattice along its plane, in the shortest repeat. PBEsol relaxed all its atoms, both as cut and from a shaken start with no symmetry. The shaken one ended no lower, to within 5 meV, so r²SCAN then relaxed the other. Longer repeats and other packings weren't searched, so it needn't be the lowest form, and a real film might reconstruct or break up. One H atom in each repeat was then set on the upper face at 6 places in turn, and the whole film was shaken and relaxed in PBEsol. Those ended up to 0.11 eV apart, and r²SCAN relaxed the lowest, in any symmetry that it nearly had and that cost it no energy. It did the same for the next that was over 0.02 eV higher, and this is the lower of the two. Other coverages, other orders and starts beneath the face weren't tried. The cover has one atom in each repeat of the bare film, or 9.8 per nm². It's perfectly ordered, so it changes the bands but scatters nothing. Its atoms lie 2.7 Å apart, in rows that are 3.8 Å apart and run at 0° to [1-10] and 90° to [001]. r²SCAN's relaxation has 0.1 eV of smearing, and k-points that span 40 Å or more. With those it also tried a start with parallel moments and one with mixed signs. The cell is 0.010 eV lower with moments, so it was relaxed again with them, and the other methods start from those. Each method's final run also started from larger moments, whose state is taken, with no further relaxation, if it's over 3 meV lower. Another magnetic order may be lower still. The bare film, with which it's compared, is magnetic.", "tests": "Our sums gave free electrons' exact conductance within 1% in one, two and three dimensions, but they can miscount at a node or a small gap, usually upwards, unless the mesh there is very fine. Several metals' bulk conductances are within about 1% of those that a second code, our DFT code, gave by another method, and CoSi's and CuAl2's within 3%. A finer mesh moved most tested bulks' by at most about 1%. In seven films, of Cu, Ru, Mo, NiAl, MoP, CoSi and NbAs, a cutoff of 600 eV, 5 Å more vacuum, denser k-points or a finer mesh for the bands moved r²SCAN's conductance by at most 1.1%, its excess energy by 0.4% and its work function by 0.03 eV (0.7%). ", "lab_check": "The conductance hasn't been checked against measurements. The work functions missed our check, on 24 clean faces of ten elements, in films of 1.5 nm or more, against Derry, Kern and Worth's recommended values (as arXiv:1902.07811 quotes them). On average r²SCAN's were 0.28 eV (5.9%) off, PBEsol's 0.20 eV (4.2%) and RPBE's 0.41 eV (8.7%), mostly too low, where our mark was 5%. Their changes between faces were 38 to 43% off, against a mark of 35%, though about 89% had the right sign.", "doubts": ["Some of these results are doubtful; see the notes after them."], "results": {"r²SCAN": {"ballistic_conductance_along": {"[1-10]": {"in_quanta_of_2e2_over_h_per_nm_of_width": 23.9, "per_area_of_the_cross_section_per_fOhm_m2": 1.53, "the_bulk's_per_fOhm_m2": 2.31, "over_the_bulk's": 0.661, "over_the_bare_film's": 0.917, "quanta_with_the_chemical_potential_shifted_by_eV": {"-0.2": 24.6, "-0.1": 23.5, "+0.1": 24.2, "+0.2": 24.9}, "percent_in_the_up_spin": 52, "conductivity_over_the_bulk's_if_all_states_had_one_lifetime": 0.501}, "[001]": {"in_quanta_of_2e2_over_h_per_nm_of_width": 17.9, "per_area_of_the_cross_section_per_fOhm_m2": 1.15, "the_bulk's_per_fOhm_m2": 2.38, "over_the_bulk's": 0.482, "over_the_bare_film's": 0.788, "quanta_with_the_chemical_potential_shifted_by_eV": {"-0.2": 18.4, "-0.1": 17.8, "+0.1": 17.6, "+0.2": 19.8}, "percent_in_the_up_spin": 52, "conductivity_over_the_bulk's_if_all_states_had_one_lifetime": 0.246}}, "density_of_states_at_the_chemical_potential_per_eV_and_atom_of_the_conductor": 1.29, "the_bulk's_density_of_states": 1.23, "mean_of_the_two_faces'_work_functions_eV": 5.08, "adsorption_energy_eV_per_atom": -0.52, "moments_in_the_atoms'_spheres_muB": {"least": -0.23, "most": 0.78, "sum": 0.71}}, "PBEsol": {"lengths_scaled_by": 0.9935, "ballistic_conductance_along": {"[1-10]": {"in_quanta_of_2e2_over_h_per_nm_of_width": 24.5, "per_area_of_the_cross_section_per_fOhm_m2": 1.58, "the_bulk's_per_fOhm_m2": 2.33, "over_the_bulk's": 0.678, "over_the_bare_film's": 0.898, "quanta_with_the_chemical_potential_shifted_by_eV": {"-0.2": 24.8, "-0.1": 24.2, "+0.1": 24.4, "+0.2": 27.3}, "conductivity_over_the_bulk's_if_all_states_had_one_lifetime": 0.512}, "[001]": {"in_quanta_of_2e2_over_h_per_nm_of_width": 21.2, "per_area_of_the_cross_section_per_fOhm_m2": 1.36, "the_bulk's_per_fOhm_m2": 2.39, "over_the_bulk's": 0.57, "over_the_bare_film's": 0.843, "quanta_with_the_chemical_potential_shifted_by_eV": {"-0.2": 18.3, "-0.1": 19.0, "+0.1": 20.4, "+0.2": 23.6}, "conductivity_over_the_bulk's_if_all_states_had_one_lifetime": 0.314}}, "density_of_states_at_the_chemical_potential_per_eV_and_atom_of_the_conductor": 1.35, "the_bulk's_density_of_states": 1.24, "mean_of_the_two_faces'_work_functions_eV": 5.16, "adsorption_energy_eV_per_atom": -0.68, "moments_in_the_atoms'_spheres_muB": "none"}, "RPBE": {"lengths_scaled_by": 1.0128, "ballistic_conductance_along": {"[1-10]": {"in_quanta_of_2e2_over_h_per_nm_of_width": 23.8, "per_area_of_the_cross_section_per_fOhm_m2": 1.51, "the_bulk's_per_fOhm_m2": 2.26, "over_the_bulk's": 0.667, "over_the_bare_film's": 0.899, "quanta_with_the_chemical_potential_shifted_by_eV": {"-0.2": 24.9, "-0.1": 23.9, "+0.1": 24.2, "+0.2": 27.2}, "conductivity_over_the_bulk's_if_all_states_had_one_lifetime": 0.505}, "[001]": {"in_quanta_of_2e2_over_h_per_nm_of_width": 20.9, "per_area_of_the_cross_section_per_fOhm_m2": 1.32, "the_bulk's_per_fOhm_m2": 2.33, "over_the_bulk's": 0.566, "over_the_bare_film's": 0.83, "quanta_with_the_chemical_potential_shifted_by_eV": {"-0.2": 18.3, "-0.1": 19.0, "+0.1": 20.1, "+0.2": 22.7}, "conductivity_over_the_bulk's_if_all_states_had_one_lifetime": 0.312}}, "density_of_states_at_the_chemical_potential_per_eV_and_atom_of_the_conductor": 1.51, "the_bulk's_density_of_states": 1.38, "mean_of_the_two_faces'_work_functions_eV": 4.94, "adsorption_energy_eV_per_atom": -0.34, "moments_in_the_atoms'_spheres_muB": "none"}}, "agreement_on_the_conductance_per_area": {"[1-10]": {"range_across_methods_as_percent_of_their_mean": 5, "it_is": "below the bulk's in every method"}, "[001]": {"range_across_methods_as_percent_of_their_mean": 17, "it_is": "below the bulk's in every method"}}, "inside_the_film": {"about": "In r²SCAN. The shares of the conductance along [1-10] weigh each state by its projections on the atoms' spheres, which favour d orbitals.", "layers": 9, "spacings_of_the_top_layers_in_the_bulk_and_here_A": [[1.345, 1.314], [1.345, 1.353], [1.345, 1.343]], "the_cover": {"atoms_per_nm2": 9.8, "height_over_the_conductor's_highest_atom_A": 1.11, "bonds_within_1.25_times_its_shortest_A": {"Rh": [1.74, 1.74]}, "percent_of_the_conductance": 0.2}, "percent_of_the_conductance_by_layer_from_the_top": [["Rh", 13.5], ["Rh", 12.4], ["Rh", 10.7], ["Rh", 10.1], ["Rh", 10.5], ["Rh", 10.3], ["Rh", 9.9], ["Rh", 10.7], ["Rh", 11.8]]}, "structure_in_r²SCAN": {"repeat_A": [[2.6902, 0.0, 0.0], [0.0, 3.8045, 0.0]], "currents'_directions": {"[1-10]": [1.0, 0.0, 0.0], "[001]": [0.0, 1.0, 0.0]}, "atoms_A": [["Rh", 0.143, 0.011, 7.658], ["Rh", 1.488, 1.914, 8.865], ["Rh", 0.143, 0.011, 10.252], ["Rh", 1.488, 1.914, 11.606], ["Rh", 0.143, 0.011, 12.913], ["Rh", 1.488, 1.914, 14.259], ["Rh", 0.143, 0.011, 15.602], ["Rh", 1.488, 1.914, 16.955], ["Rh", 0.143, 0.011, 18.269], ["H", -1.202, 0.011, 19.377]], "their_moments_muB": [0.72, 0.41, 0.01, -0.01, -0.03, -0.06, -0.06, -0.18, -0.23, 0.0]}, "notes_on_the_results": {"doubts": ["It has moments in r²SCAN, unlike the bulk in these runs. r²SCAN tends to overestimate a metal's moments, so they may be too large or spurious.", "The methods differ by over half on the largest moment, which is part of their spread."]}, "run_times": ["r²SCAN relaxation of a bulk crystal, in VASP, 2 runs (1 atoms): 15 to 30 s each on 16 vCPUs (AMD EPYC).", "r²SCAN bands of a bulk crystal, in VASP (1 atoms): 231 s on 16 vCPUs (Intel Xeon).", "PBEsol relaxation of a bulk crystal, in VASP, 2 runs (1 atoms): 5 to 12 s each on 16 vCPUs (AMD EPYC).", "PBEsol bands of a bulk crystal, in VASP (1 atoms): 99 s on 16 vCPUs (AMD EPYC).", "RPBE relaxation of a bulk crystal, in VASP, 2 runs (1 atoms): 14 to 16 s each on 16 vCPUs (AMD EPYC).", "RPBE bands of a bulk crystal, in VASP (1 atoms): 103 s on 16 vCPUs (AMD EPYC).", "PBEsol relaxation of a film, in VASP, 10 runs (9 to 10 atoms): 69 to 1,920 s each on 16 vCPUs (AMD EPYC, Intel Xeon).", "r²SCAN relaxation of a film, in VASP, 6 runs (9 to 10 atoms): 489 to 2,138 s each on 16 vCPUs (AMD EPYC, Intel Xeon).", "r²SCAN single point of a film, in VASP, 9 runs (9 to 10 atoms): 760 to 2,358 s each on 16 vCPUs (AMD EPYC, Intel Xeon).", "r²SCAN bands of a film, in VASP, 2 runs (9 to 10 atoms): 4,309 to 4,943 s each on 16 vCPUs (AMD EPYC).", "r²SCAN single point of a bulk crystal, in VASP (1 atoms): 80 s on 16 vCPUs (AMD EPYC).", "PBEsol bands of a film, in VASP, 2 runs (9 to 10 atoms): 1,178 to 1,729 s each on 16 vCPUs (AMD EPYC, Intel Xeon).", "PBEsol single point of a film, in VASP, 3 runs (9 to 10 atoms): 378 to 697 s each on 16 vCPUs (AMD EPYC, Intel Xeon).", "PBEsol single point of a bulk crystal, in VASP (1 atoms): 42 s on 16 vCPUs (Intel Xeon).", "RPBE bands of a film, in VASP, 2 runs (9 to 10 atoms): 1,089 to 2,188 s each on 16 vCPUs (Intel Xeon).", "RPBE single point of a film, in VASP, 3 runs (9 to 10 atoms): 445 to 691 s each on 16 vCPUs (AMD EPYC, Intel Xeon).", "RPBE single point of a bulk crystal, in VASP (1 atoms): 30 s on 16 vCPUs (AMD EPYC).", "PBEsol relaxation of a film, in VASP, which ended unfinished (10 atoms): 1,599 s on 16 vCPUs (AMD EPYC).", "r²SCAN relaxation of a film, in VASP, which ended unfinished (10 atoms): 6,276 s on 16 vCPUs (AMD EPYC).", "r²SCAN relaxation of a molecule, in VASP, 2 runs (2 atoms): 26 to 31 s each on 16 vCPUs (AMD EPYC).", "r²SCAN single point of a molecule, in VASP (2 atoms): 12 s on 16 vCPUs (AMD EPYC).", "PBEsol relaxation of a molecule, in VASP, 2 runs (2 atoms): 6 to 11 s each on 16 vCPUs (AMD EPYC, Intel Xeon).", "PBEsol single point of a molecule, in VASP (2 atoms): 7 s on 16 vCPUs (AMD EPYC).", "RPBE relaxation of a molecule, in VASP, 2 runs (2 atoms): 6 to 25 s each on 16 vCPUs (AMD EPYC).", "RPBE single point of a molecule, in VASP (2 atoms): 8 s on 16 vCPUs (AMD EPYC)."]}